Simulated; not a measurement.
{"formula": "HgCdO2", "space_group": "C2/m", "property": "point defect", "of": {"defect": "Li on Hg's site"}, "method": {"name": "DD-RSH-CAM supercell at one k-point, with the atoms relaxed from where r²SCAN left them after a search in PBEsol, and corrected for its size, with r²SCAN's changes of energy in a larger supercell of 128 atoms", "program": "VASP 6.6.1, with our DFT code for the band gap and the permittivities, and pydefect 0.10.1 for the correction", "known_error": "Four deep acceptors' levels were 0.4 to 1.2 eV deeper than measured; those tests had no larger supercell and no relaxation in the hybrid."}, "notes": ["Charges from +3 to −1 were calculated, in a supercell of 64 atoms whose images lie 10.5 Å apart. There, at one mean-value k-point, away from Γ, VASP relaxed 25 defect structures with PBEsol, and then, with r²SCAN, the best at each charge that the defect held. A relaxation stops, often at its first step in the second functional, once it is predicted to gain under 4 meV more in the first or 8 meV in the second, and that gain is counted. One that runs out of steps may have up to 50 meV left. The size correction (after Kumagai and Oba) uses a static permittivity of 7.7 to 10.9 by axis.", "In our tests on nine oxides of Zn, Cd or main-group metals, DD-RSH-CAM's gap was always wider than the measured one, by 0.7 eV on average. So this gap may be too wide, and levels may lie nearer one edge or both than is given.", "The remaining notes are on the crystal's structure and ground state.", "The gap of an oxide of Zn, Cd, In or tetravalent Sn in r²SCAN is often half the real one."], "caution": "Some of these results are doubtful; see the notes after them.", "structure": {"cell": {"a": 6.036, "b": 3.473, "c": 6.241, "beta": 99.71}, "sites": [["Hg", "2a", 0, 0, 0], ["Cd", "2d", 0, 0.5, 0.5], ["O", "4i", 0.1336, 0, 0.3123]], "relaxed_in": "r²SCAN", "starting_structure": "a calculated one from the Materials Project"}, "values": {"host_band_gap_eV": 2.88, "stable_charges": null, "transition_levels": [{"charges": "+3/+2", "above_valence_band_eV": 0.76, "below_conduction_band_eV": 2.13}, {"charges": "+2/0", "above_valence_band_eV": null, "below_conduction_band_eV": null}, {"charges": "0/-1", "above_valence_band_eV": 1.92, "below_conduction_band_eV": 0.96}], "capture_of_a_carrier": {"charge_before": 0, "captures": "electron", "zero_phonon_line_eV": 0.96, "relaxation_energy_eV": 1.08, "mean_phonon_energy_meV": 35, "huang_rhys_factor": 31.0, "classical_barrier_to_nonradiative_capture_eV": 0.0, "emission_peak_if_radiative_eV": null, "emission_width_at_300_K_eV": null}}, "ground_state": {"method": "r²SCAN", "program": "our DFT code", "energy_above_hull_meV_per_atom": 0, "magnetic_order": "none"}, "notes_on_the_results": {"notes": ["The perfect crystal gains by a distortion that a defect or a carrier set off in another calculation, so it is probably unstable at 0 K, and these numbers are for the undistorted form.", "VASP then relaxed the perfect cell and five of the defect's structures in DD-RSH-CAM, on the same lattice. The perfect cell's atoms moved by up to 0.01 Å, which gained 0.08 eV, and the defect's structures were given the same moves beforehand. The valence-band top is the perfect cell's highest level, moved by r²SCAN's step from its k-point to the true top. The gap of 2.88 eV is DD-RSH-CAM's by our DFT code on r²SCAN's structure, plus the 0.06 eV by which relaxing widened it at the cell's k-point. These values leave out spin–orbit coupling, which widens the ground state's gap by 0.04 eV. DD-RSH-CAM's share of exact exchange falls from 100% at short range to 19% at long range, which is the inverse of the crystal's electronic permittivity, and is half way between at 0.4 Å.", "The study in r²SCAN has these doubts. The closed shell at a charge of +1 came out unstable beside a stable open one, from whose structure it wasn't started. So a lower form or spin of it may have been missed, and its energy and levels aren't settled. That charge may be the lowest in mid-gap, so the energy there isn't settled. The hybrid started only from its structures, so a level beside a charge of +1 isn't settled here either.", "With r²SCAN, VASP also relaxed the states that are stable or nearly so in a larger supercell, of 128 atoms whose images lie 13.9 Å apart, and corrected them likewise. That changed their energies by +0.06 eV at +2, +0.01 eV at +1, −0.12 eV at 0 and 0.00 eV at −1. DD-RSH-CAM wasn't run in that cell, and its energies at those charges are given the same changes.", "As the Fermi level rises through the gap, the defect's charge seems to go from +3 to +2, then 0, then −1. (+3/+2) lies 0.76 eV above the valence-band top and 2.13 eV below the conduction-band bottom. (+2/0) isn't settled, and came out 1.78 eV above the valence-band top and 1.10 eV below the conduction-band bottom. It takes more than one electron at once (negative U), and there the charge +1 lies 0.27 eV higher. (0/−1) lies 1.92 eV above the valence-band top and 0.96 eV below the conduction-band bottom.", "Counting from the valence-band top, the study from r²SCAN's energies, in HSE06's gap of 1.9 eV, has (+2/−1) at 0.73 eV. That puts (+2/−1) 1.20 eV below HSE06's conduction-band bottom. Not all of that study's levels are settled.", "At a charge of −1, it has 2 O at 1.81 Å, where Hg had 2 O at 1.97 Å. At a charge of 0, with one unpaired electron and 90% of the atoms' spin on one O, it has 2 O at 1.73 to 1.87 Å, where Hg had 2 O at 1.97 Å. At a charge of +2, with one unpaired electron and 97% of the atoms' spin on two O, it has 3 O at 1.91 Å, where Hg had 2 O at 1.97 Å (of which 1 O is now 3.06 Å away), and lies 1.9 Å off the site, and one O atom has moved 2.4 Å towards the defect's site, and two O have formed a bond of 1.31 Å. At a charge of +3, with two unpaired electrons and 98% of the atoms' spin on two O, it has 3 O at 1.81 Å, where Hg had 2 O at 1.97 Å (of which 2 O are now 2.98 to 4.16 Å away), and lies 4.3 Å off the site, and one O atom has moved 2.2 Å towards the defect's site, and two O have formed a bond of 1.19 Å.", "The defect's own relaxation in DD-RSH-CAM gained 0.29 eV at +3, 0.06 eV at +2, 0.04 eV at +1, 0.30 eV at 0 and 0.01 eV at −1.", "At a charge of 0 the defect can capture an electron from the conduction-band bottom, which frees 0.96 eV. The atoms then move, by 4.8 amu^½ Å in mass-weighted distance, and give 1.08 eV to phonons, which is more than that, so it gives off no light. Of that relaxation, 0.23 eV is the correction for the cell's size, mostly for the ions' polarisation beyond it. The motion and its forces are only those within the cell. By the forces that set off that motion, the phonons' mean energy is 35 meV, and so the Huang–Rhys factor is 31. The two states' parabolas cross 0.00 eV up, which is the classical barrier to capture without light. Any error in DD-RSH-CAM's gap passes into these energies. Stiff modes rule the phonons' mean energy, so the Huang–Rhys factor is a lower bound. This hybrid's light wasn't checked against measurement.", "Each charge's spin was chosen at a k-point that splits degenerate levels, and in PBEsol unless another came close there, so a higher one may be the true one. At a charge of +3 it has moved so far that it is really an interstitial beside a vacancy. Only the nearest neighbours are listed, so longer bonds may be left out."]}, "run_times": {"this_property": ["Our DFT code, r²SCAN DFPT permittivity and Born charges with their ground state (4 atoms, 324 k-points, further k-points of its own for the field's response): 33 s on 16 vCPUs (Intel Xeon).", "Our DFT code, RPA@r²SCAN dielectric matrix at one q-point with its ground state (4 atoms, 9 k-points, 579 empty bands, 150 eV screening cutoff): 7 s on 4 vCPUs (AMD EPYC).", "Our DFT code, DD-RSH-CAM single point (4 atoms, 256 k-points): 39 s on 16 vCPUs (AMD EPYC).", "Our DFT code, r²SCAN single point (4 atoms, 147 k-points): 7 s on 4 vCPUs (AMD EPYC).", "Our DFT code, HSE06 single point (4 atoms, 256 k-points): 23 s on 16 vCPUs (AMD EPYC).", "Our DFT code, r²SCAN single point with band energies (4 atoms, 288 k-points, bands at 4 k-points): 6 s on 4 vCPUs (AMD EPYC).", "Our DFT code, r²SCAN DFPT Γ-point phonons, permittivity and Born charges with their ground state (4 atoms, 324 k-points, further k-points of its own for the field's response): 33 s on 16 vCPUs (Intel Xeon).", "pydefect, finite-size charge corrections, 38 runs: 2 to 4 s each on 4 vCPUs, summing to 95 s.", "Its runs, timed or not, include those on the perfect crystal, and the semilocal search for the defect's structures."]}}